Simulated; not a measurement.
{"formula": "PtH14C10O4", "space_group": "P-1", "property": "band gap", "method": {"name": "HSE06, without phonons or spin–orbit coupling, but for the values that name the coupling", "program": "dft", "known_error": ""}, "notes": ["If this gap lies between the filled and the empty d levels of Pt, excitations within that shell can absorb light far below it.", "HSE06's band edges were sought on its k-mesh, at points where the ground state's bands lie at or near their edges, and where its own levels pointed to a narrower gap. So a place that symmetry doesn't fix is usually taken from those bands, and is only rough.", "The change that spin–orbit coupling makes to the gap is from HSE06 made self-consistent with it.", "Coordinates of k are in the reciprocal axes of the conventional cell."], "values": {"band_gap_eV": 3.51, "gap_type": "indirect", "valence_top_at": "zone-boundary point k = (0.5, 0.5, 0)", "conduction_bottom_at": "near k = (0.2, 0.29, 0.34)", "least_direct_gap_eV": 3.62, "least_direct_gap_at": "zone-boundary point k = (0.5, 0.5, 0.5)", "band_gap_with_spin_orbit_eV": 3.42, "least_direct_gap_with_spin_orbit_eV": 3.52}, "structure": {"cell": {"a": 5.68, "b": 6.811, "c": 7.897, "alpha": 80.48, "beta": 70.44, "gamma": 64.95}, "sites": [["Pt", "1a", 0, 0, 0], ["H", "2i", 0.117, 0.1274, 0.4933], ["H", "2i", 0.1615, 0.3722, 0.4049], ["H", "2i", 0.3525, 0.5733, 0.7752], ["H", "2i", 0.3837, 0.3881, 0.0727], ["H", "2i", 0.3665, 0.6739, 0.2958], ["H", "2i", 0.4446, 0.1226, 0.3705], ["H", "2i", 0.3572, 0.4178, 0.6124], ["C", "2i", 0.1898, 0.1781, 0.2073], ["C", "2i", 0.228, 0.201, 0.3806], ["C", "2i", 0.2799, 0.2862, 0.88], ["C", "2i", 0.2878, 0.2889, 0.0543], ["C", "2i", 0.4123, 0.4096, 0.7335], ["O", "2i", 0.0684, 0.0534, 0.2154], ["O", "2i", 0.1733, 0.1829, 0.829]], "relaxed_in": "r²SCAN+rVV10", "starting_structure": "a measured one from the Crystallography Open Database"}, "ground_state": {"method": "r²SCAN+rVV10", "program": "dft", "energy_above_hull_meV_per_atom": 189, "band_gap_eV": 2.56, "band_gap_with_spin_orbit_eV": 2.45, "magnetic_order": "none"}, "notes_on_the_results": {"notes": ["The remaining notes are on the crystal's structure and ground state.", "Its volume ends 6% smaller than in the measured structure from which it began. The calculation leaves out thermal and zero-point expansion."]}, "run_times": {"this_property": ["HSE06 single point with band energies, 2 runs (29 atoms): 13 s (18 k-points, bands at 5 k-points) and 24 s (48 k-points, bands at 6 k-points) on 16 vCPUs (AMD EPYC).", "HSE06+SOC single point with band energies (29 atoms, 18 k-points, bands at 5 k-points): 85 s on 16 vCPUs (AMD EPYC).", "Together these used 33 vCPU-minutes."]}}